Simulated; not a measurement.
{"formula": "EuBrF", "space_group": "P4/nmm", "property": "Mössbauer parameters", "of": {"nucleus": "151Eu"}, "method": {"name": "r²SCAN", "program": "dft", "known_error": "In our tests its isomer shifts missed 26 measured ones by 1.3 mm/s on average, of a range of 14."}, "notes": ["The parameters are for atoms at rest. Velocities are for the γ ray of 21.54 keV. The coupling is eQVzz, for the ground level's tabulated quadrupole moment Q of +903 mb (Stone, IAEA, INDC(NDS)-0833, 2021).", "The isomer shift is against EuF₃, from the density at the nucleus by a straight line that is fitted to the measured shifts of 26 sites. It spreads the shifts of Eu(II) about half as widely again as they are measured. For Eu(III) it has held only in oxides and a fluoride. Beside Cl and Br, r²SCAN left that ion partly divalent, and its shift 4 mm/s too low. We haven't compared this nucleus's calculated couplings with measured ones.", "Spin–orbit coupling is left out, which can move the gradients at and beside Eu. In our tests it moved some heavy elements' by next to nothing, and Bi's in Bi₂Se₃ by over half.", "The gradients are those of the magnetic state, whose order, uneven filling of the orbitals or slight distortion can give a site a gradient or an asymmetry that the structure's symmetry forbids.", "The line was fitted to shifts from −13.6 to +0.8 mm/s, so one outside that range may be further off.", "The remaining notes are on the crystal's structure and ground state.", "r²SCAN can make the volume of a compound of divalent Eu 5% too small.", "r²SCAN puts europium's filled 4f states too high, so the real gap may be much wider than r²SCAN's.", "r²SCAN can choose the wrong magnetic order, or give one to a crystal that really has none."], "caution": "The crystal's structure or ground state is in some doubt; see the notes after the results.", "values": {"sites": {"Eu": {"isomer_shift_mm_per_s": -14.7, "quadrupole_coupling_mm_per_s": 6.47, "Vzz_1e21_V_per_m2": 5.15, "asymmetry": 0, "Vzz_axis": "along c"}}}, "structure": {"origin_choice": 2, "cell": {"a": 4.186, "c": 7.367}, "sites": [["Eu", "2c", 0.25, 0.25, 0.189], ["Br", "2c", 0.25, 0.25, 0.649], ["F", "2a", 0.75, 0.25, 0]], "relaxed_in": "r²SCAN", "starting_structure": "a calculated one from the Alexandria database"}, "ground_state": {"method": "r²SCAN", "program": "dft", "energy_above_hull_meV_per_atom": 0, "magnetic_order": "ferromagnetic", "kind_of_order_is_decided_in_this_method": false}, "notes_on_the_results": {"notes": ["No hyperfine field is given, since in our tests at Eu and Gd its contact part was 3 to 8 times the whole measured field.", "The remaining notes are on the crystal's structure and ground state.", "The magnetic order is undecided, since the lowest states are too close to rank with confidence.", "The gap depends on the order: in r²SCAN and on the same k-points, another state, with opposed spins and no net moment, has a gap that is 0.15 eV wider."]}, "run_times": {"this_property": ["r²SCAN single point with electric field gradients (6 atoms, 392 k-points, spin-polarised): 29 s on 4 vCPUs (Intel Xeon)."]}}